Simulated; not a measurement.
{"formula": "NaVH3BP2O10", "space_group": "C2/c", "property": "electric field gradients and quadrupole couplings", "method": {"name": "r²SCAN+U (U = 1 eV on V)", "program": "dft", "known_error": "In our tests on 74 crystals, none a known magnet or with a U, 83 quadrupole couplings lay typically 10% from the measured ones, but small ones can be far off, and in four salts with nearly degenerate d orbitals Fe's Mössbauer splittings were mostly 1.6 to 3 times too large."}, "notes": ["The gradients are for atoms at rest. Vzz is the tensor's principal value of largest size. A coupling is the size of eQVzz/h, for the isotope's tabulated quadrupole moment Q (Stone, IAEA, INDC(NDS)-0833, 2021). A site's number counts its element's sites in the structure's order.", "The gradients are those of the magnetic state, whose order, uneven filling of the orbitals or slight distortion can give a site a gradient or an asymmetry that the structure's symmetry forbids. Where it makes a site's atoms differ, the largest is given. An NQR line leaves out the hyperfine field of that order, which would split it.", "Our tests had no ²H. Where water or a CH₃, NH₃ or NH₄ group turns, a measured coupling is an average, and can be far smaller.", "The remaining notes are on the crystal's structure and ground state.", "In our tests on oxides, the gap in r²SCAN with a U missed measured ones by 0.5 eV on average, and was about as often too wide as too narrow.", "r²SCAN+U can choose the wrong magnetic order, or give one to a crystal that really has none."], "caution": "The crystal's structure or ground state is in some doubt; see the notes after the results.", "values": {"sites": {"Na": {"Vzz_1e21_V_per_m2": -0.33, "asymmetry": 0.53, "isotope": "23Na", "quadrupole_coupling_size_MHz": 0.821, "highest_NQR_line_MHz": 0.429}, "V": {"Vzz_1e21_V_per_m2": -7.73, "asymmetry": 0.19, "isotope": "51V", "quadrupole_coupling_size_MHz": 9.72, "highest_NQR_line_MHz": 2.07}, "H1": {"Vzz_1e21_V_per_m2": 0.42, "asymmetry": 0.76, "isotope": "2H", "quadrupole_coupling_size_MHz": 0.029, "highest_NQR_line_MHz": 0.027}, "H2": {"Vzz_1e21_V_per_m2": 3.74, "asymmetry": 0.12, "isotope": "2H", "quadrupole_coupling_size_MHz": 0.258, "highest_NQR_line_MHz": 0.201}, "B": {"Vzz_1e21_V_per_m2": -0.32, "asymmetry": 0.64, "Vzz_axis": "at 33° to its shortest bond (to O)", "isotope": "11B", "quadrupole_coupling_size_MHz": 0.317, "highest_NQR_line_MHz": 0.169}, "P": {"Vzz_1e21_V_per_m2": 2.9, "asymmetry": 0.31}, "O1": {"Vzz_1e21_V_per_m2": -13.2, "asymmetry": 0.78, "isotope": "17O", "quadrupole_coupling_size_MHz": 8.17, "highest_NQR_line_MHz": 2.24}, "O2": {"Vzz_1e21_V_per_m2": 12.1, "asymmetry": 0.46, "isotope": "17O", "quadrupole_coupling_size_MHz": 7.46, "highest_NQR_line_MHz": 2.16}, "O3": {"Vzz_1e21_V_per_m2": 8.99, "asymmetry": 0.6, "isotope": "17O", "quadrupole_coupling_size_MHz": 5.56, "highest_NQR_line_MHz": 1.57}, "O4": {"Vzz_1e21_V_per_m2": 8.53, "asymmetry": 0.3, "isotope": "17O", "quadrupole_coupling_size_MHz": 5.28, "highest_NQR_line_MHz": 1.56}, "O5": {"Vzz_1e21_V_per_m2": 8.8, "asymmetry": 0.3, "isotope": "17O", "quadrupole_coupling_size_MHz": 5.45, "highest_NQR_line_MHz": 1.61}}}, "structure": {"cell": {"a": 10.396, "b": 8.25, "c": 9.13, "beta": 116.09}, "sites": [["Na", "4e", 0, 0.1338, 0.25], ["V", "4c", 0.25, 0.25, 0], ["H", "4d", 0.25, 0.25, 0.5], ["H", "8f", -0.0146, 0.3251, 0.9233], ["B", "4e", 0, 0.5263, 0.25], ["P", "8f", 0.2217, 0.0687, 0.6758], ["O", "8f", 0.0588, 0.3759, 0.8998], ["O", "8f", 0.1122, 0.4182, 0.2511], ["O", "8f", 0.1613, 0.197, 0.5386], ["O", "8f", 0.171, 0.102, 0.1115], ["O", "8f", 0.1721, 0.1047, 0.8063]], "relaxed_in": "r²SCAN+U (U = 1 eV on V)", "starting_structure": "a measured one from the Crystallography Open Database"}, "ground_state": {"method": "r²SCAN+U", "program": "dft", "energy_above_hull_meV_per_atom": 0, "magnetic_order": "antiferromagnetic"}, "notes_on_the_results": {"notes": ["By Löwdin's projections, B's p orbital along the axis of Vzz holds 0.58 electrons, and the two across it 0.57 each on average. These counts move charge from anions to cations, so they compare only between sites with like neighbours, and to about 0.03 electron. In our tests an imbalance of under 0.2 electron followed the gradient poorly.", "The remaining notes are on the crystal's structure and ground state.", "The electrons with a U may settle in several states, and this is the lowest that a search found in this cell."]}, "run_times": {"this_property": ["r²SCAN+U single point with electric field gradients (36 atoms, 128 k-points, spin-polarised): 88 s on 16 vCPUs (AMD EPYC).", "r²SCAN+U single point (36 atoms, 128 k-points, spin-polarised): 1.9 min on 16 vCPUs (AMD EPYC).", "Together these used 53 vCPU-minutes."]}}